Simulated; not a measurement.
{"formula": "Bi6MgO8(SO4)2", "space_group": "C2", "property": "point defect", "of": {"defect": "Cl on O's site", "site": ["O", "2b", 0, 0.2774, 0.5]}, "method": {"name": "r²SCAN supercell at one k-point, searched from several starting structures in PBEsol, corrected for its size, and set against HSE06's band edges", "program": "VASP 6.6.1, with our DFT code for the band edges and the permittivity, and pydefect 0.10.1 for the correction"}, "notes": ["The band edges are HSE06's, by our DFT code, 4.3 eV apart. Aligned by the mean electrostatic potential, HSE06's valence-band top lies 0.55 eV below r²SCAN's, and its conduction-band bottom 0.23 eV above r²SCAN's, whose gap is 3.52 eV with the supercell's settings. These values leave out spin–orbit coupling, which narrows the ground state's gap by 0.33 eV. Unless it is said below, a deep level stays put while those edges move, so its depth changes by that edge's shift.", "Only the nearest neighbours are listed, so longer bonds may be left out.", "The remaining notes are on the crystal's structure and ground state.", "With spin–orbit coupling a gap in r²SCAN is usually too narrow, so it needn't be nearer the real one than the gap without."], "caution": "Some of these results are doubtful; see the notes after them.", "structure": {"cell": {"a": 15.557, "b": 5.543, "c": 11.347, "beta": 131.85}, "sites": [["Bi", "4c", 0.0221, 0, 0.6947], ["Bi", "4c", 0.1535, 0.5054, 0.6457], ["Bi", "4c", 0.1608, 0.5787, 0.9906], ["Mg", "2a", 0, 0.9898, 0], ["S", "4c", 0.142, 0.4674, 0.2733], ["O", "2b", 0, 0.2774, 0.5], ["O", "2b", 0, 0.7558, 0.5], ["O", "4c", 0.0696, 0.4965, 0.3145], ["O", "4c", 0.093, 0.9313, 0.9436], ["O", "4c", 0.1061, 0.2437, 0.1776], ["O", "4c", 0.1192, 0.6775, 0.1723], ["O", "4c", 0.1622, 0.7286, 0.8111], ["O", "4c", 0.1729, 0.2339, 0.8141], ["O", "4c", 0.2348, 0.9551, 0.5871]], "relaxed_in": "r²SCAN", "starting_structure": "a guess, made by putting other elements into another crystal's structure, and relaxing or resizing it with learned potentials"}, "values": {"stable_charges": null, "transition_levels": null, "formation_energy_with_fermi_level_at_valence_band_top_eV": null, "formation_energy_with_fermi_level_in_mid_gap_eV": null}, "ground_state": {"method": "r²SCAN", "program": "our DFT code", "energy_above_hull_meV_per_atom": 0, "magnetic_order": "none"}, "notes_on_the_results": {"notes": ["Charges from +1 to −3 were calculated, in a supercell of 75 atoms whose images lie 11.3 Å apart. There, at one mean-value k-point, away from Γ, VASP relaxed 22 defect structures with PBEsol, and then, with r²SCAN, the best at each charge that the defect held. A relaxation stops, often at its first step in the second functional, once it is predicted to gain under 4 meV more in the first or 8 meV in the second, and that gain is counted. One that runs out of steps may have up to 50 meV left. The size correction (after Kumagai and Oba) uses a static permittivity of 13 to 28 by axis. Of three sites it is on the one that is lowest at a charge of +1, by 0.19 and 0.57 eV in PBEsol. Its other charges were started only there, and on another site its levels may differ. Of the nine sites that O has, only three were calculated.", "The defect's levels aren't settled, since at a charge of −3 the whole cell rearranged. Started from the same rearrangement, the perfect supercell gains nothing that matters in PBEsol, so the rearrangement is the defect's own, and reaches too far for this cell.", "The study goes on without counting those runs of the defect, so none of the numbers below is settled. That leaves no calculated state at a charge of −3, though one there may be stable. It may lie far lower, so any formation energy below may be far too high, and any charge beyond those that were calculated is a guess. As the Fermi level rises through the gap, the defect's charge goes from +1 to −1, then −2. (+1/−1) lies 3.84 eV above the valence-band top and 0.46 eV below the conduction-band bottom. It takes more than one electron at once (negative U), and there the charge 0 lies 0.23 eV higher with its electron self-trapped (and its self-interaction taken out). (−1/−2) lies 4.22 eV above the valence-band top and 0.08 eV below the conduction-band bottom. A missing state could only deepen the donor level.", "At a charge of +1, it has 4 Bi at 2.61 to 2.85 Å and 5 O at 2.78 to 3.16 Å, where O had 4 Bi at 2.18 to 2.52 Å and 5 O at 2.65 to 3.18 Å, and lies 0.4 Å off the site, and one Bi atom has moved 1.1 Å away from the defect's site. At a charge of −1, it has 4 Bi at 2.59 to 2.87 Å and 5 O at 2.85 to 3.15 Å, where O had 4 Bi at 2.18 to 2.52 Å and 5 O at 2.65 to 3.18 Å, and one O atom has moved 1.2 Å off its site. At a charge of −2, with one unpaired electron and 61% of the atoms' spin on two Bi, it has 4 Bi at 2.59 to 2.91 Å and 3 O at 2.84 to 3.01 Å, where O had 4 Bi at 2.18 to 2.52 Å and 4 O at 2.65 to 3.18 Å (of which 1 O is now 3.23 Å away), and one O atom has moved 1.3 Å off its site.", "Formation energy, not settled: 1.83 eV with the Fermi level in mid-gap (−0.32 eV at the valence-band top and 2.98 eV at the conduction-band bottom), under the conditions of growth that favour the defect most, with chemical potentials, counted from the elements at 0 K, of −1.81 eV for Cl and −2.00 eV for O, in equilibrium with solid Bi₂O₂(SO₄) from OQMD, solid Bi₂S₃ from the Materials Project, solid BiOCl from the Materials Project and solid MgSO₄ from the Materials Project. Where the energy is below zero, the defect would form until it had moved the Fermi level.", "At a charge of 0 the defect can capture a hole from the valence-band top, which frees 4.08 eV. Its luminescence isn't settled, since its levels aren't, so these numbers are only for information. The atoms then move, by 9.0 amu^½ Å in mass-weighted distance, and give 1.56 eV to phonons, so the emission peaks at 2.51 eV. Of that relaxation, 0.36 eV is the correction for the cell's size, mostly for the ions' polarisation beyond it. The motion and its forces are only those within the cell. By the forces that set off that motion, the phonons' mean energy is 39 meV, and so the Huang–Rhys factor is 40. That makes the band 0.58 eV wide at half its height in the cold, and 0.73 eV at 300 K. The two states' parabolas cross 1.0 eV up, which is the classical barrier to capture without light. Any error in HSE06's gap passes into these energies. This capture is at the level (+1/0), 4.08 eV above the valence-band top and 0.23 eV below the conduction-band bottom. That isn't among the levels above, since the state at a charge of 0 misses being stable by 0.23 eV where it comes nearest. In that state the electron traps itself. 65% of its orbital is on one Bi, with 8% on one O nearby. The Bi's 3 bonds to O, of 2.14 to 2.41 Å, lengthen by between 0.00 and 0.69 Å, and its bond to Cl, of 2.61 Å, shortens by 0.01 Å. The Bi moves 0.55 Å relative to those neighbours.", "At a charge of −1 and −3 at least one starting structure didn't settle, or rearranged the whole cell, and is left out. That near the conduction-band bottom, and at so high a charge, (−1/−2) may not lie in the gap at all, given the error of the correction for the cell's size.", "These further numbers aren't settled. A state at a charge of −3 isn't counted, since the whole cell rearranged. If it is counted, then by r²SCAN's own states, at +1, 0, −1, −2 and −3, without the trapped one, (+1/−3) lies 0.54 eV below the conduction-band bottom.", "The remaining notes are on the crystal's structure and ground state.", "Without spin–orbit coupling, a wide gap in r²SCAN of an oxide of Bi is typically within about 10% of the measured edge of absorption."], "on_the_method": {"known_error": "Twenty donors' levels were 0.15 eV from measured ones on average, but the seven deeper than 0.1 eV were 0.4 off and the worst 1.4; formation energies were 0.5 eV off for Schottky and Frenkel pairs, nearly all in halides, and a like calculation of neutral oxygen vacancies was 0.8 eV off."}}, "run_times": {"this_property": ["Our DFT code, r²SCAN single point (25 atoms, 24 k-points): 19 s on 4 vCPUs (Intel Xeon).", "Our DFT code, HSE06 single point with band energies (25 atoms, 24 k-points, bands at 1 k-point): 2.5 min on 16 vCPUs (Intel Xeon).", "Our DFT code, r²SCAN single point with band energies (25 atoms, 72 k-points, bands at 4 k-points): 15 s on 16 vCPUs (Intel Xeon).", "Our DFT code, r²SCAN DFPT Γ-point phonons, permittivity and Born charges with their ground state (25 atoms, 24 k-points, further k-points of its own for the field's response): 2.3 min on 16 vCPUs (Intel Xeon).", "pydefect, finite-size charge corrections, 27 runs: 2 to 3 s each on 4 vCPUs (AMD EPYC), summing to 74 s.", "Its runs, timed or not, include those on the perfect crystal, and any on an element, but not those behind its hull of competing phases."]}}